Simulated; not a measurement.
{"formula": "Cs2KAm2Si4O14", "space_group": "Cmmm", "property": "plasma frequency and Fermi velocity", "method": {"name": "r²SCAN", "program": "The DFT code and BoltzTraP2 26.3.1", "known_error": "In our tests on 28 metals, its plasma frequencies missed the measured ones by 13% in the median and were mostly too high, most of all in the magnets Fe and FeSn, at 1.7 and 2.6 times the measured."}, "notes": ["In reality an actinide's 5f bands are much changed by spin–orbit coupling and by correlation, which are left out, so these figures are only a rough guide wherever those bands reach the Fermi level.", "These are the figures of the magnetic order that is given, and can change much with that order.", "The remaining notes are on the crystal's structure and ground state.", "Nearly all the compounds of Am from which the hull is built are copies of like elements' compounds, so a missing competing phase is likelier than usual.", "A partly filled 5f shell has several states in r²SCAN, and a calculation can end in one that is up to 0.1 eV per atom above the lowest, with another gap and another ranking of the magnetic orders. In our tests against measurement, r²SCAN bound trivalent americium too weakly, by about 0.8 eV for each Am atom, and tetravalent by 0.4. So it can make americium divalent where it really isn't.", "r²SCAN can give a metal moments that are too large, or that the real one lacks, and can choose the wrong order."], "caution": "Some of these results are doubtful; see the notes after them.", "structure": {"cell": {"a": 8.411, "b": 11.658, "c": 7.544}, "sites": [["Cs", "4i", 0, 0.2804, 0], ["K", "2c", 0.5, 0, 0.5], ["Am", "4f", 0.25, 0.25, 0.5], ["Si", "8o", 0.1926, 0, 0.2084], ["O", "4g", 0.2491, 0, 0], ["O", "4j", 0, 0.2474, 0.5], ["O", "4k", 0, 0, 0.2103], ["O", "16r", 0.2356, 0.3849, 0.2948]], "relaxed_in": "r²SCAN", "starting_structure": "a guess, made by putting other elements into another crystal's structure, with its cell estimated from like compounds, by learned potentials and a fit to DFT's volumes"}, "values": {"plasma_frequency_eV": null, "rms_fermi_velocity_1e5_m_per_s": null, "resistivity_times_mean_free_path_1e-16_ohm_m2": null, "spin_polarisation_of_current_percent": null}, "ground_state": {"method": "r²SCAN", "program": "dft", "energy_above_hull_meV_per_atom": 2, "magnetic_order": "ferromagnetic", "kind_of_order_is_decided_in_this_method": false}, "notes_on_the_results": {"notes": ["The sums over the Fermi surface are at 300 K, without spin–orbit coupling. The plasma frequency is Drude's, unscreened. All electrons are taken to have one mean free path λ, which isn't calculated. Correlations that make electrons heavier are left out. The figures below failed a check, so they are only a guide, and aren't given as values.", "The plasma frequency is 2.28 eV along a, 0.13 along b and 0.06 along c, with a root mean square of 1.32. The root-mean-square velocity is 5.84 × 10⁵ m/s.", "The resistivity times λ is 78.0 × 10⁻¹⁶ Ω m² along a, 2700 along b and 8700 along c, with a harmonic mean of 226. A product of over 999 isn't given as a value, since it is only rough, and the k-mesh's noise can make it far too low.", "The mean plasma frequency is 1.32 eV for the majority spin and 0.00 eV for the minority spin, which add in squares. In these sums the two spins have 0.03 and 0.00 states per eV and atom. With one relaxation time, the current's spin polarisation is 100%, in favour of the majority spin.", "These figures aren't settled: between the two densest k-meshes that were used, the lowest, the middle and the highest plasma frequency differ by 0.00, 0.01 and 0.99 eV, and their root mean square by 43%.", "A plasma frequency under 0.2 eV may be mostly the k-mesh's noise.", "These figures fail our check of the slopes at some points, where the interpolated ones are about 15% too shallow.", "The remaining notes are on the crystal's structure and ground state.", "The ground state's moments on americium are the spins alone, without the orbital moments that spin–orbit coupling brings. The real moments on americium, and their order, may be quite different, or they may vanish.", "The magnetic order is undecided, since the lowest states are too close to rank with confidence.", "r²SCAN puts the filled 5f levels of americium too high and the empty ones too low, which can close a gap, and then makes its magnetic order unreliable. Such salts are usually insulators, so the real crystal may well have a gap.", "Spin–orbit coupling takes the ground state's density of states at the Fermi level from 0.03 to 0.00 per eV per atom."]}, "run_times": {"this_property": ["r²SCAN single point with band energies, 52 runs (23 atoms, 240 k-points, spin-polarised): from 77 s (bands at 344 k-points) to 7.4 min (bands at 488 k-points) on 16 vCPUs, summing to 4.0 h.", "BoltzTraP2, band interpolation and Boltzmann transport, 5 runs (23 atoms): from 2 s (3 bands, 42 irreducible k-points) to 15 s (4 bands, 1,723 irreducible k-points) on 4 vCPUs, summing to 29 s.", "BoltzTraP2, band interpolation and Boltzmann transport, 2 runs (23 atoms, 4 bands): 61 s (4,608 irreducible k-points) and 12 min (13,169 irreducible k-points) on 32 vCPUs (AMD EPYC).", "Together these used 71 vCPU-hours."]}}